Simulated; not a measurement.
{"formula": "Fe4Al13", "space_group": "C2/m", "property": "sound speeds, the Debye temperature, and rough estimates of the thermal conductivity", "method": {"name": "Christoffel's equation for sound, starting from the crystal as relaxed in BEEF-vdW", "program": "VASP 6.6.1", "run_in": "BEEF-vdW", "by_quantity": ["Debye temperature, longitudinal speed of sound, transverse speed of sound: BEEF-vdW, from the elastic constants"], "in_general": "The elastic constants, from strained cells in the ground state's own method, give the speeds and the Debye temperature. Cahill's model gives the conductivity of a glass, and Slack's formula a rough one for the crystal, with no scattering calculated and the anharmonicity guessed from Poisson's ratio. In our test on 51 measured crystals, with r²SCAN's elastic constants, Slack's was typically off by a factor of 2.6, either way. The ground state's own program gives the stresses. Our own scripts fit the elastic constants to them, and apply the published formulas."}, "caution": "Some of these results are doubtful; see the notes after them.", "values": {"longitudinal_sound_speed_of_a_polycrystal_in_km/s": 7.63, "shear_sound_speed_of_a_polycrystal_in_km/s": 4.46, "Debye_mean_of_the_sound_speeds_in_km/s": 4.94, "highest_sound_speed_in_any_direction_in_km/s": 8.08, "lowest_sound_speed_in_any_direction_in_km/s": 4.07, "acoustic_impedance_of_a_polycrystal_in_MRayl": 29.8, "Debye_temperature_from_the_elastic_constants_in_K": 605, "least_lattice_thermal_conductivity_at_300_K_by_Cahill's_model_in_W/(m_K)": 1.24, "lattice_thermal_conductivity_at_300_K_by_Slack's_formula_in_W/(m_K)": null}, "structure": {"cell": {"a": 15.437, "b": 8.015, "c": 12.418, "beta": 107.7}, "sites": [["Fe", "4i", 0.0979, 0, 0.5153], ["Fe", "4i", 0.0986, 0, 0.8758], ["Fe", "4i", 0.4094, 0, 0.5124], ["Fe", "4i", 0.4151, 0, 0.1173], ["Fe", "8j", 0.1804, 0.2947, 0.2222], ["Al", "2a", 0, 0, 0], ["Al", "4h", 0, 0.2497, 0.5], ["Al", "4i", 0.0204, 0, 0.6701], ["Al", "4i", 0.1767, 0, 0.2186], ["Al", "4i", 0.194, 0, 0.7273], ["Al", "4i", 0.2595, 0, 0.5405], ["Al", "4i", 0.2631, 0, 0.9639], ["Al", "4i", 0.4138, 0, 0.7122], ["Al", "4i", 0.4264, 0, 0.9199], ["Al", "4i", 0.4343, 0, 0.3267], ["Al", "8j", 0.0082, 0.2328, 0.17], ["Al", "8j", 0.1323, 0.2116, 0.3904], ["Al", "8j", 0.137, 0.2184, 0.0219], ["Al", "8j", 0.1784, 0.281, 0.8346], ["Al", "8j", 0.1856, 0.2831, 0.6108]], "relaxed_in": "BEEF-vdW", "starting_structure": "a calculated one from the Materials Project"}, "notes_on_the_results": {"notes": ["Sound, from the elastic constants by VASP's BEEF-vdW: in a polycrystal 7.63 km/s lengthwise and 4.46 in shear, from a bulk modulus of 124 GPa, a shear modulus of 77.8 GPa and a density of 3.91 g/cm³. Its acoustic impedance is 29.8 MRayl.", "The three waves' speeds in km/s are 7.84, 4.48 and 4.45 along a; 7.59, 4.45 and 4.07 along b; 8.07, 4.49 and 4.10 along c. Over all directions they range from 4.07 to 8.08.", "Debye temperature: 605 K, from a mean speed of 4.94 km/s, which is over the single crystal's directions and weights the slowest waves most.", "Cahill's model gives 1.24 W/(m K) at 300 K for the conductivity that its lattice would have as a glass, which is roughly the least that it could have.", "In BEEF-vdW it is a metal, whose electrons carry and scatter heat, so Slack's estimate is left out.", "A strain moves atoms by up to 0.07 Å, so a constant may depend on the strain's size."]}, "run_times": {"this_calculation": ["The learned potential PET-OMat, finite-difference Hessian to precondition DFT's relaxation, 9 runs (51 atoms): 24 to 36 s each on 4 vCPUs (AMD EPYC), summing to 4.7 min.", "VASP, BEEF-vdW relaxation in a fixed cell for the elastic constants, 9 runs (51 atoms, 245 k-points): from 2.0 h (4 steps) to 10 h (6 steps) on 32 vCPUs, summing to 46 h.", "VASP, BEEF-vdW relaxation in a fixed cell for the elastic constants, unfinished (51 atoms, 245 k-points): 4.1 h on 32 vCPUs (AMD EPYC).", "VASP, check of an input that wasn't run for the elastic constants, unfinished: 4 s on 32 vCPUs (AMD EPYC).", "VASP, BEEF-vdW single point for the elastic constants (51 atoms, 245 k-points): 35 min on 32 vCPUs (AMD EPYC).", "Together these used 1624 vCPU-hours."]}}